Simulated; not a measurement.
{"formula": "CuAu2Br6", "space_group": "P2_1/c", "property": "orbital make-up of the electronic states", "method": {"name": "r²SCAN+rVV10, with Löwdin's projections of the states", "program": "our DFT code", "known_error": "In our tests on 61 crystals, our DFT code and VASP agreed within 0.05 eV on a centre and 1 point on a share nine times in ten, but another choice of orbitals often changes a share by 10 to 60% of itself, and typically moves a centre by 0.1 eV, or by 0.3 for an early metal's d and 0.7 for a metal's p."}, "notes": ["Our DFT code projects the states on free atoms' orbitals, made orthogonal by Löwdin's method, and our own script averages over energy, so counts and shares are approximate.", "A shell's centre is the mean energy of the middle 80% of its filled states, over all its element's atoms, and its marks are the means around their 10% and 90% points. Its count includes its share of the bonds, so a formally empty shell has one too.", "Energies are from the Fermi level, and states are counted down to −12 eV, or −17 for Br 4p. A shell may have gaps between its marks, so its centre is a mean and needn't be a level. Weight in a distant band can pull a mark far out, and the centre too.", "Densities of states are of both spins, and are converged to about 5%, except beside narrow peaks and in dips. Those at the Fermi level are averaged over about 0.1 eV, so beside a steep edge they take in its tail.", "The rest of the states lies in shells that aren't named, such as most elements' outer s, or in no orbital, as between the atoms. Most metals' empty p shells aren't projected on, so their neighbours' counts and shares take in part of that weight.", "These states are calculated without spin–orbit coupling, which would split Au 5d and Br 4p.", "The remaining notes are on the crystal's structure and ground state.", "r²SCAN binds monovalent Cu in halides too weakly against divalent Cu and the metal, by 0.3 to 0.5 eV for each Cu atom in our tests against measurement. So it makes the real CuCl, CuBr and CuI unstable, and halides with less Cu too stable.", "Without a U, r²SCAN+rVV10 can turn an insulating oxide or halide with moments into a metal.", "r²SCAN+rVV10 can give a metal moments that are too large, or that the real one lacks, and can choose the wrong order."], "caution": "The crystal's structure or ground state is in some doubt; see the notes after the results.", "values": {"filled_shells": {"Cu 3d": {"electrons_per_atom": 9.5, "centre_eV": -2.78, "lower_mark_eV": -4.5, "upper_mark_eV": -1.4}, "Au 5d": {"electrons_per_atom": 9.5, "centre_eV": -3.69, "lower_mark_eV": -5.6, "upper_mark_eV": -1.7}, "Br 4p": {"electrons_per_atom": 5.3, "centre_eV": -3.05, "lower_mark_eV": -5.6, "upper_mark_eV": -1.1}}, "states_at_the_fermi_level_per_eV_per_atom": 0.064, "mean_states_per_eV_per_atom_in_ranges_from_the_fermi_level": {"−1.5 to 0 eV": 0.64, "−0.3 to 0 eV": 0.21, "0 to 0.3 eV": 0.18, "0 to 1.5 eV": 0.22}, "shares_at_the_fermi_level_percent": {"Br 4p": 58, "Au 5d": 25, "Cu 3d": 11, "the rest": 5}, "states_at_the_fermi_level_per_eV_per_atom_of_its_element": {"Cu 3d": 0.065, "Au 5d": 0.071, "Br 4p": 0.056}}, "structure": {"cell": {"a": 6.436, "b": 6.811, "c": 12.044, "beta": 113.55}, "sites": [["Cu", "2a", 0, 0, 0], ["Au", "4e", 0.3284, 0.1375, 0.8308], ["Br", "4e", 0.1028, 0.1926, 0.4351], ["Br", "4e", 0.2164, 0.677, 0.4091], ["Br", "4e", 0.4235, 0.0365, 0.2619]], "relaxed_in": "r²SCAN+rVV10", "starting_structure": "a calculated one from the Alexandria database"}, "ground_state": {"method": "r²SCAN+rVV10", "program": "our DFT code", "energy_above_hull_meV_per_atom": 23, "magnetic_order": "antiferromagnetic", "kind_of_order_is_decided_in_this_method": false}, "notes_on_the_results": {"notes": ["Within 1.5 eV of the Fermi level the density of states, per eV and atom and averaged over about 0.1 eV, is highest (1.49) at −1.15 eV. Within 1.5 eV of the Fermi level it is lowest (0.000) at the upper end of that range.", "The remaining notes are on the crystal's structure and ground state.", "The magnetic order is undecided, since the lowest states are too close to rank with confidence."]}, "run_times": {"this_property": ["Our DFT code, r²SCAN+rVV10 single point with density of states (18 atoms, 120 k-points, 660-point k-mesh for the density of states, spin-polarised): 8.0 min on 16 vCPUs (Intel Xeon)."]}}